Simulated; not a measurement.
{"formula": "Ag3VSe3S", "space_group": "R3m", "property": "surface energy and band edges", "of": {"face": "(1 0 -1 1)", "terminations": ["Se, with S at 0.22 Å beneath it as cut", "Ag, with 2 Se at 1.64 Å beneath it as cut"]}, "method": {"name": "r²SCAN+rVV10 on a slab", "program": "dft"}, "notes": ["The slab's two sides differ, so its energy and stress are their means, and any pair of numbers is in the order of the terminations.", "The slab is bare and stoichiometric. A learned potential (PET-OMat) chose its cut.", "The remaining notes are on the crystal's structure and ground state.", "r²SCAN+rVV10 puts Cu's and Ag's filled d levels too high, so such a compound's gap is typically 0.6 to 1.1 eV too narrow, and can close."], "caution": "Some of these results are doubtful; see the notes after them.", "values": {"mean_surface_energy_J_per_m2": null, "ionisation_energy_eV": null, "electron_affinity_eV": null}, "structure": {"cell": {"a": 8.378, "c": 10.852}, "sites": [["Ag", "9b", 0.1674, 0.8326, 0], ["V", "3a", 0, 0, 0.1655], ["Se", "9b", 0.1562, 0.8438, 0.2374], ["S", "3a", 0, 0, 0.9614]], "relaxed_in": "r²SCAN+rVV10", "starting_structure": "a calculated one from the Open Quantum Materials Database", "slab": {"atoms": 32, "thickness_A": 24.1, "surface_cell": {"a": 6.04, "b": 6.04, "gamma": 92.2}}}, "ground_state": {"method": "r²SCAN+rVV10", "program": "dft", "energy_above_hull_meV_per_atom": 92, "magnetic_order": "none"}, "notes_on_the_results": {"notes": ["As cut, the slab has an electric field inside, from a polar cut or from charge that passes between its sides, and it wasn't relaxed. Another termination of this face needn't have one. Such a field tilts a slab's levels, and makes its energy depend on its thickness. So its figures are unreliable, and none is given as a value.", "The cut breaks 2.7 Ag–S (2.46 Å) and 2.7 Ag–Se (2.58 Å) bonds per nm², besides 2.7 Ag–V (3.02 Å) contacts, for the two new faces together."], "on_the_method": {"known_error": "None applies, since it gives no value."}}, "run_times": {"this_property": ["The learned potential PET-OMat, first guess at the structure, which DFT may not use (8 atoms): 7 s on 4 vCPUs (Intel Xeon).", "The learned potential PET-OMat, screening and relaxations of candidate slabs, 3 runs (at most 128 atoms): from 48 s (1 face) to 3.0 min (12 faces) on 16 vCPUs, summing to 4.7 min.", "r²SCAN+rVV10 single point, 19 runs: from 18 s (24 atoms, 9 k-points, cell with vacuum) to 3.3 min (40 atoms, 49 k-points, cell with vacuum) on 16 vCPUs, summing to 26 min.", "r²SCAN+rVV10 single point, 4 runs: from 37 s (8 atoms, 150 k-points) to 73 s (8 atoms, 160 k-points) on 4 vCPUs (Intel Xeon), summing to 3.5 min.", "r²SCAN+rVV10 relaxation in a fixed cell, 8 runs (cell with vacuum): from 28 s (40 atoms, 25 k-points, 5 steps) to 3.5 min (40 atoms, 25 k-points, 9 steps) on 16 vCPUs, summing to 12 min.", "r²SCAN+rVV10 single point with band energies, 3 runs (cell with vacuum): from 36 s (40 atoms, 49 k-points, bands at 7 k-points) to 4.4 min (64 atoms, 16 k-points, bands at 16 k-points) on 16 vCPUs, summing to 6.0 min.", "r²SCAN+rVV10 single point with band energies, 2 runs (8 atoms, bands at 1 k-point): 15 s (80 k-points) and 23 s (108 k-points) on 4 vCPUs (Intel Xeon).", "HSE06 single point with band energies (8 atoms, 80 k-points, bands at 3 k-points): 46 s on 16 vCPUs (AMD EPYC).", "HSE06 single point, 3 runs (cell with vacuum): from 2.6 min to 3.8 min (both of those: 24 atoms, 9 k-points) on 16 vCPUs (Intel Xeon), summing to 9.8 min.", "Together these used 16 vCPU-hours.", "These runs were for 4 cuts of its faces together."]}}